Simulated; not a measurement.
{"title": "Cl* → Cl(g), at a surface In atom on InAs(110)", "sort": "desorption of a radical", "process": "epitaxy on InAs from the vapour, or its doping, pretreatment or contamination", "equation": "Cl* → Cl(g)", "surface": "InAs(110): unreconstructed, and the face of cleavage rather than the usual one of growth. It is clean but for the reacting site. The site is two bonded surface atoms (In and As), of which the first bears Cl and the second nothing. The step takes place at the first of those two atoms. In the equation, * marks a group on the surface.", "series": [{"series": "desorption of a radical, as the reaction changes (crystal: InAs; face: (110); cover of the other sites: none; other atom's group: nothing; at a surface In atom)", "what_changes": "the reaction", "here": "Cl* → Cl(g)"}, {"series": "desorption of a radical, as the crystal changes (reaction: Cl* → Cl(g); face: (110); cover of the other sites: none; other atom's group: nothing)", "what_changes": "the crystal", "here": "InAs, at a surface In atom"}, {"series": "desorption of a radical, as the face changes (reaction: Cl* → Cl(g); crystal: InAs; cover of the other sites: none; other atom's group: nothing)", "what_changes": "the face", "here": "(110), at a surface In atom"}], "method": {"slab": "The slab has 5 atomic layers, and was built at the bulk's r²SCAN+rVV10 lattice constants. Its lowest layer is held, as is the underside's ending of H. The top's reconstruction and cover were chosen, and weren't tested against others. For this record DFT relaxed all but the 24 held atoms of the slab's 73 (In₃₀As₃₀H₁₂Cl), in a periodic cell of 12.90 by 12.17 Å at 90° (1.57 nm²) that is 25 Å high.", "dft": "Plane-wave PAW DFT in our DFT code, with a cutoff of 510 eV (around which the plane waves fade out), a 2×2 mesh of k-points shifted from Γ by 0.5 and 0.5 of a step, Gaussian smearing of 0.02 eV and a dipole correction. Each gas is one molecule in a box, at the same cutoff. Structures were converged on r²SCAN+rVV10's own forces, to 0.03 eV/Å unless a doubt says otherwise, by our optimiser, in which a learned potential only chooses the next point. Each energy is then a single point with a search for lower electronic states, magnetic ones included. The values in HSE06-D3(BJ), rev-vdW-DF2, RPBE and ωB97M-V are such single points on r²SCAN+rVV10's structures, and not those methods' own minima or saddles. RPBE has no dispersion term, so can put a state that dispersion binds, as it does a large adsorbed molecule, far too high.", "search": "Where a state's sites or forms were searched, that was done with the potential PET-MAD (PET-MAD-S 1.6, learned from r²SCAN without spin), with D3(BJ) added. DFT relaxed the lowest few, and its lowest is given, passing over any that were seen to have split or swapped atoms. A lower form may exist."}, "known_errors": ["Too few measurements were found to check this sort of step. Against the measured barrier to methyl's desorption from GaAs(001), whose face and coverage needn't be ours, r²SCAN+rVV10 was 0.37 eV too low (19% of its size). On the same structures the error was 0.26 eV (13%) in HSE06-D3(BJ), 0.36 eV (18%) in rev-vdW-DF2, 0.74 eV (38%) in RPBE.", "On our structures, mostly of non-metals, VASP's single points repeated 133 of r²SCAN+rVV10's barriers to 0.008 eV on average (1% of their mean size), and 159 reaction energies to 0.012 eV (1%). A finer k-mesh moved such values by under 0.01 eV on average (under 1%), and by 0.17 eV at most.", "Energies are electronic ones, extrapolated to no smearing, with no zero-point, thermal or entropy terms and no spin–orbit coupling. They hold for this slab and coverage, and the slab's size wasn't varied for this case."], "values": [{"quantity": "desorption energy", "definition": "The energy that it takes to break the In–Cl bond and carry the radical to the gas, with the surface relaxed before and after. No path between the two was calculated.", "eV": {"r²SCAN+rVV10": 2.53, "HSE06-D3(BJ)": 2.29, "rev-vdW-DF2": 2.61, "RPBE": 2.22}, "agreement": "The slab's 3 methods with dispersion agree on the sign, and span 0.32 eV, or 13% of r²SCAN+rVV10's value. RPBE, without dispersion, has the same sign as r²SCAN+rVV10."}], "notes": ["HSE06-D3(BJ)'s values are less sure, since the program warned of the state “the surface before” (gap may close)."], "states": {"about": "All of these are r²SCAN+rVV10's, unless a key names another method. An atom's number is its place in the cell, and a bonded neighbour is any atom within about 1.3 times the sum of the covalent radii, which at a saddle can be a mere contact. Atoms' moments are Hirshfeld's. A slab's gap and edges are those of the whole thin slab at its k-points, surface states and underside included, so they aren't the material's own. Those points omit Γ, so they can overstate even the slab's gap, and serve only to compare states. The dipole is the whole cell's, and is positive where its positive end is on top.", "each": [{"state": "the surface before", "formula": "In₃₀As₃₀H₁₂Cl", "forms_relaxed_by_dft": 2, "bonded_neighbours_Å": {"In8": "Cl73 2.40, As5 2.65, As20 2.66, As4 2.66", "Cl73": "In8 2.40"}, "bader_charges_e": {"In8": 0.99, "Cl73": -0.65}, "moments_muB": {"cell": 0.97}, "gap_eV": {"r²SCAN+rVV10": 0.06, "HSE06-D3(BJ)": 0.14}, "band_edges_from_the_vacuum_eV": {"HSE06-D3(BJ)": {"highest_filled": -5.96, "lowest_empty": -5.82}}, "dipole_e_Å": -0.34, "positions_Å": "As4 2.18 4.30 16.27; As5 6.44 4.30 16.27; In8 4.31 5.86 15.95; As20 4.30 7.48 13.85; Cl73 4.31 7.52 17.69"}, {"state": "the surface after", "formula": "In₃₀As₃₀H₁₂", "forms_relaxed_by_dft": 2, "bonded_neighbours_Å": {"In8": "As20 2.60, As5 2.61, As4 2.61"}, "bader_charges_e": {"In8": 0.74}, "gap_eV": {"r²SCAN+rVV10": 1.79, "HSE06-D3(BJ)": 2.13}, "band_edges_from_the_vacuum_eV": {"r²SCAN+rVV10": {"highest_filled": -5.36, "lowest_empty": -3.57}, "HSE06-D3(BJ)": {"highest_filled": -5.51, "lowest_empty": -3.38}}, "dipole_e_Å": 0.12, "positions_Å": "As4 2.15 4.26 16.28; As5 6.46 4.26 16.28; In8 4.31 5.54 15.56; As20 4.30 7.52 13.86"}, {"state": "Cl in the gas", "formula": "Cl", "bonded_neighbours_Å": {"Cl1": "none"}, "bader_charges_e": {"Cl1": 0.0}, "moments_muB": {"molecule": 1.0, "Cl1": 1.0}}]}, "run_times": ["relaxations with the learned potential PET-MAD and D3(BJ), 2 runs (72 to 73 atoms): 22 to 38 s each on 8 vCPUs (AMD EPYC).", "r²SCAN+rVV10 relaxation in our DFT code, with the learned potential PET-MAD choosing the steps, 4 runs (72 to 73 atoms): 77 to 451 s each on 16 vCPUs (AMD EPYC, Intel Xeon).", "r²SCAN+rVV10 single point in our DFT code, with a search for lower electronic states, 4 runs (72 to 73 atoms): 172 to 470 s each on 16 vCPUs (AMD EPYC 9755, Intel Xeon, Intel Xeon Platinum 8488C).", "rev-vdW-DF2 single point in our DFT code, with a search for lower electronic states, 2 runs (72 to 73 atoms): 132 to 549 s each on 16 vCPUs (AMD EPYC 9755).", "RPBE single point in our DFT code, with a search for lower electronic states, 2 runs (72 to 73 atoms): 131 to 397 s each on 16 vCPUs (Intel Xeon, Intel Xeon Platinum 8488C).", "HSE06-D3(BJ) single point in our DFT code, with a search for lower electronic states, 2 runs (72 to 73 atoms): 23 to 37 s each on one H100.", "ωB97M-V single point in our DFT code, with a search for lower electronic states (72 atoms): 67 s on one H100.", "r²SCAN+rVV10 relaxation of a molecule in our DFT code, with the learned potential PET-MAD choosing the steps (1 atoms): 79 s on 8 vCPUs (AMD EPYC).", "r²SCAN+rVV10 single point of a molecule in our DFT code, with a search for lower electronic states (1 atoms): 112 s on 8 vCPUs (AMD EPYC).", "rev-vdW-DF2 single point of a molecule in our DFT code, with a search for lower electronic states (1 atoms): 89 s on 8 vCPUs (AMD EPYC).", "RPBE single point of a molecule in our DFT code, with a search for lower electronic states (1 atoms): 29 s on 8 vCPUs (AMD EPYC).", "HSE06-D3(BJ) single point of a molecule in our DFT code, with a search for lower electronic states (1 atoms): 28 s on 8 vCPUs (AMD EPYC).", "ωB97M-V single point of a molecule in our DFT code, with a search for lower electronic states (1 atoms): 81 s on 8 vCPUs (AMD EPYC)."]}